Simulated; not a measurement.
{"formula": "CuIn5Se8", "space_group": "P-42m", "property": "spin–orbit splittings at the band edges", "method": {"name": "r²SCAN with spin–orbit coupling", "program": "dft", "known_error": "In our tests on 11 semiconductors with no atom heavier than tellurium, r²SCAN's split-off energies were typically 5% under the measured ones (in Carrier and Wei, arXiv:cond-mat/0403409), while its gaps are usually too narrow, and its spin splittings have had only one test against measurement (Sakano et al., arXiv:1205.3005)."}, "notes": ["The bands, and so the gap, were made self-consistent with spin–orbit coupling, with no atom moved.", "The remaining notes are on the crystal's structure and ground state.", "r²SCAN+rVV10 puts Cu's and Ag's filled d levels too high, so such a compound's gap is typically 0.6 to 1.1 eV too narrow, and can close."], "caution": "Some of these results are doubtful; see the notes after them.", "structure": {"cell": {"a": 5.78, "c": 11.51}, "sites": [["Cu", "1a", 0, 0, 0], ["In", "1b", 0.5, 0.5, 0.5], ["In", "4m", 0, 0.5, 0.2378], ["Se", "4n", 0.2263, 0.2263, 0.3842], ["Se", "4n", 0.2583, 0.2583, 0.8963]], "relaxed_in": "r²SCAN+rVV10", "starting_structure": "a calculated one from the Materials Project"}, "values": {"r²SCAN_gap_without_the_coupling_eV": 0.51, "r²SCAN_gap_with_the_coupling_eV": 0.48, "valence_top_at": "Γ", "conduction_bottom_at": "Γ", "valence_spin_splitting_meV": 0, "valence_spin_splitting_coefficient_α_eV_Å": 0.08, "conduction_spin_splitting_meV": 0, "conduction_spin_splitting_coefficient_α_eV_Å": 0.12}, "measured": ["Measured on CuIn5Se8 (P-42m): band gap 1.32 eV (film)."], "ground_state": {"method": "r²SCAN+rVV10", "program": "dft", "energy_above_hull_meV_per_atom": 1, "magnetic_order": "none"}, "notes_on_the_results": {"notes": ["r²SCAN's gap with the coupling, 0.48 eV, is well under HSE06's with spin–orbit coupling, 1.09, which can make the spin splittings many times too large.", "Without the coupling, the valence edge at Γ has three levels within 172 meV. With it, the second pair of levels there lies 51 meV lower than the first, and the third 206 meV lower. The closest fit to one threefold level has a split-off energy of 69 meV, with the reverse of the coupling's sign in p orbitals. That doesn't count as a value, since unrelated levels can fit an energy so far under their spread by chance.", "Without the coupling, the conduction edge isn't a threefold level that lies clear of the other bands, so it gets no split-off energy.", "Spins at the valence edge: the band's two branches lie within 1 meV of each other. Near Γ they part by 2αk, with a linear coefficient α of 0.08 eV Å across [0 0 1] and next to nothing along it. The two branches carry next to no spin.", "Spins at the conduction edge: the band's two branches lie within 1 meV of each other. Near Γ they part by 2αk, with a linear coefficient α of 0.12 eV Å across [0 0 1] and next to nothing along it. The spins turn the opposite way to k as k goes round the point, in Dresselhaus's pattern. Their component along any one axis makes up at most 50% of their squared length, with each direction of k weighted by its splitting squared. Rashba's pattern makes up 0% of the spins' squared length, with the same weights."]}, "run_times": {"this_property": ["r²SCAN single point, 2 runs (14 atoms): 17 s (32 k-points) and 30 s (100 k-points) on 4 vCPUs (AMD EPYC).", "r²SCAN single point with band energies (14 atoms, 64 k-points, bands at 58 k-points): 20 s on 16 vCPUs (AMD EPYC).", "r²SCAN single point with band energies (14 atoms, 64 k-points, bands at 27 k-points): 46 s on 4 vCPUs (AMD EPYC).", "r²SCAN+SOC single point with band energies (14 atoms, 75 k-points, with a search for the band edges over many further k-points): 99 s on 16 vCPUs (AMD EPYC).", "Together these used 38 vCPU-minutes."]}}